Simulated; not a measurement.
{"material": "amorphous Si₃₀Ge₁₇Se₅₃", "family": "selector and phase-change alloys", "design": {"base": "Se", "second": "Si", "second_percent": 30, "third": "Ge", "third_percent": 17, "fourth": null, "fourth_percent": 0}, "nominal_atomic_percent": {"Ge": 17.0, "Se": 53.0, "Si": 30.0}, "method": "One cell of this glass, which learned potentials quenched from the melt and DFT then relaxed. One cell's values scatter about the glass's. The melts were cooled under a load, which was chosen to bring six trial glasses near their measured densities. So fast a quench leaves more disorder than a real glass has, and the composition may really crystallise or unmix. VASP then calculated the cells in r²SCAN+rVV10 at one k-point, without spin. A cell counts as relaxed if no force is over 0.15 eV/Å. A learned potential proposes how the ions follow a strain or a field, and directions in which it slides are pinned. That can leave one cell's modulus a fifth too high. The moduli are Voigt's averages, an upper bound. Neighbours are counted within 0.4 Å of the sum of their covalent radii but not across four-membered rings, and their means are over the atoms. The mean bond length averages each kind of bond's median. The formation energy is from the elements' crystals and molecules, whose runs had their own cutoff and k-meshes, with no correction. The electrons' responses are plain r²SCAN's. The spectrum is of independent electrons on a finer mesh, with the empty bands raised by HSE06's shift. Tauc's line is fitted where α is 100,000 to 400,000 per cm. The index is at 1550 nm, from that spectrum alone. The index leaves out the defects' absorption, below the Tauc gap or under 0.25 eV in r²SCAN. A nearly gapless cell's index can be a fifth from the others'.", "check_against_measurements": {"summary": "Against measurements on chalcogenide films and glasses, this method's mean error, and its root-mean-square error in a change, were: density 3% low and 4% (32 cases, and 1 with no value); Young's modulus 14% low and 20% (32 cases); index 7% high and 11% (18 cases); dielectric constant κ 4% high and 24% (8 cases, and 2 with no value); Tauc gap 22% low and 29% (27 cases). Over amorphous materials of all sorts, they were 1% high and 2% for 50 bond lengths, and 1% high and 13% for 53 coordination numbers. Between like materials the Tauc gap did no better than predicting no change. There were too few cases to judge dielectric constant κ. No formation energy or thermal conductivity was compared.", "properties": {"density": {"bar": "met", "least_change_taken_as_resolved": "10%"}, "Young's modulus": {"bar": "missed, with an error in a change of 20%, against a bar of 13% and 44% for predicting no change", "least_change_taken_as_resolved": "22%"}, "refractive index": {"bar": "missed, with an error in a change of 11%, against a bar of 3.5% and 22% for predicting no change", "least_change_taken_as_resolved": "13%"}, "mean bond length": {"bar": "missed, with an error in a change of 2.7% among films, against a bar of 2% and 22% for predicting no change", "least_change_taken_as_resolved": "4%"}, "mean coordination number": {"bar": "missed, with an error in a change of 13% (15% among films), against a bar of 10% and 69% for predicting no change", "least_change_taken_as_resolved": "17%"}}, "failed": {"Tauc gap, between like materials": "an error in a change of 29%, against a bar of 9% and 24% for predicting no change"}}, "atoms_in_the_cell": {"Ge": 17, "Se": 53, "Si": 30}, "density_g_per_cm3": 3.691, "youngs_modulus_gpa": 20.671, "mean_coordination": 2.9, "mean_bond_length_angstrom": 2.368, "formation_energy_ev_per_atom": -0.232, "bulk_modulus_gpa": 15.744, "shear_modulus_gpa": 8.067, "failures": [], "structure_from_the_learned_potential": {"cubic_cell_side_angstrom": 14.036, "positions_angstrom": {"Ge": [[2.645, 9.892, 7.402], [1.289, 7.987, 4.409], [2.472, 11.534, 10.797], [10.025, 11.203, 6.316], [5.801, 13.338, 11.881], [10.595, 7.539, 6.259], [7.542, 11.12, 2.964], [8.544, 9.066, 6.235], [5.983, 11.662, 13.621], [10.796, 5.246, 5.12], [1.582, 11.825, 8.519], [3.718, 13.717, 10.561], [12.424, 11.749, 6.734], [1.981, 6.007, 5.769], [10.239, 2.741, 5.378], [3.75, 6.813, 2.399], [10.333, 3.954, 13.504]], "Se": [[13.334, 10.513, 8.667], [3.425, 7.642, 10.813], [2.225, 11.576, 0.276], [6.644, 5.499, 4.146], [5.498, 2.035, 9.082], [5.023, 9.575, 13.066], [13.031, 4.103, 1.346], [8.802, 8.911, 3.711], [11.816, 1.914, 12.323], [12.204, 3.384, 8.733], [1.699, 4.442, 9.936], [12.462, 14.02, 7.578], [8.081, 4.015, 7.812], [7.164, 8.167, 9.901], [13.468, 11.276, 2.792], [9.111, 0.644, 8.268], [0.093, 8.919, 12.325], [1.391, 7.68, 7.782], [9.498, 12.711, 0.177], [1.219, 2.48, 7.012], [1.425, 8.16, 1.937], [6.271, 1.425, 12.934], [6.041, 4.961, 11.18], [12.714, 5.458, 11.914], [11.42, 9.338, 0.834], [7.8, 12.559, 10.853], [5.422, 2.248, 2.508], [6.07, 11.359, 4.916], [1.283, 13.698, 4.972], [5.259, 12.883, 1.613], [7.207, 4.557, 0.471], [8.798, 7.197, 13.209], [9.398, 4.024, 11.178], [10.752, 12.359, 4.269], [5.512, 8.569, 2.071], [10.213, 5.373, 2.506], [10.355, 9.868, 11.547], [3.812, 7.401, 4.798], [12.58, 8.736, 5.357], [6.4, 1.387, 5.634], [10.154, 1.898, 1.373], [1.83, 3.259, 3.166], [2.135, 4.871, 13.63], [1.165, 1.222, 0.089], [4.87, 9.137, 7.318], [0.54, 0.894, 10.374], [4.737, 12.929, 8.39], [4.9, 5.762, 7.98], [3.162, 11.092, 3.523], [13.18, 5.348, 4.864], [11.671, 7.156, 8.423], [12.449, 1.773, 4.304], [12.965, 12.21, 12.693]], "Si": [[0.362, 2.787, 9.093], [11.573, 3.717, 10.871], [7.22, 7.37, 2.872], [1.488, 10.514, 2.113], [8.388, 12.702, 7.347], [7.301, 1.862, 7.685], [7.124, 3.782, 2.624], [13.269, 8.468, 7.52], [5.772, 9.894, 9.288], [6.411, 0.739, 1.043], [13.843, 0.927, 6.086], [0.125, 11.699, 4.959], [4.123, 9.85, 10.981], [1.868, 10.17, 5.164], [5.361, 6.777, 9.986], [0.912, 11.072, 12.512], [0.667, 4.284, 11.966], [7.258, 13.298, 5.425], [6.138, 4.188, 9.043], [9.359, 3.231, 3.105], [1.118, 3.338, 0.973], [12.219, 10.059, 12.85], [9.516, 9.325, 13.61], [6.77, 11.947, 8.917], [0.096, 2.031, 12.286], [8.041, 10.943, 0.511], [13.615, 3.631, 3.497], [8.712, 13.097, 3.646], [8.619, 0.202, 1.63], [8.425, 6.323, 1.217]]}}, "structure_relaxed_by_dft": {"cubic_cell_side_angstrom": 14.124, "positions_angstrom": {"Ge": [[2.576, 9.848, 7.487], [1.185, 7.841, 4.484], [2.597, 11.683, 10.964], [9.917, 11.34, 6.258], [5.845, 13.426, 11.961], [10.487, 7.566, 6.353], [7.112, 11.19, 2.81], [8.47, 9.13, 6.159], [6.33, 11.714, 13.592], [10.47, 5.193, 5.216], [1.82, 11.935, 8.614], [3.732, 13.963, 10.785], [12.405, 11.711, 6.646], [1.732, 5.853, 5.912], [10.014, 2.619, 5.286], [3.735, 6.569, 2.549], [10.697, 3.931, 13.677]], "Se": [[13.398, 10.534, 8.584], [3.521, 7.874, 10.682], [2.489, 11.204, 0.317], [6.486, 5.453, 4.044], [5.861, 2.174, 9.037], [5.404, 9.635, 12.947], [13.115, 4.129, 1.521], [8.793, 8.759, 3.688], [11.917, 1.868, 12.461], [12.326, 3.307, 8.82], [1.787, 4.21, 10.047], [12.615, 13.941, 7.582], [8.483, 4.38, 8.193], [7.243, 8.425, 9.742], [13.666, 11.29, 2.745], [9.409, 0.673, 8.241], [0.136, 8.918, 12.313], [1.255, 7.567, 7.882], [9.708, 12.961, 14.122], [1.243, 2.3, 7.112], [1.371, 8.017, 2.037], [6.232, 1.442, 13.057], [6.196, 5.243, 11.23], [12.899, 5.362, 11.999], [11.596, 9.291, 0.854], [7.78, 12.938, 10.661], [5.549, 2.142, 2.588], [5.108, 13.406, 5.09], [1.424, 13.515, 5.158], [5.364, 12.84, 1.523], [7.207, 4.607, 0.387], [8.844, 7.361, 13.326], [9.551, 4.053, 11.41], [10.549, 12.338, 4.137], [5.309, 8.464, 2.144], [10.195, 5.474, 2.482], [10.512, 10.037, 11.714], [3.651, 7.203, 4.993], [12.512, 8.651, 5.402], [7.385, 2.189, 5.584], [10.227, 1.917, 1.413], [1.82, 3.406, 3.311], [2.154, 4.793, 13.774], [1.113, 1.186, 0.258], [4.874, 9.405, 7.167], [0.429, 0.723, 10.524], [4.517, 13.21, 8.508], [5.044, 5.816, 7.984], [3.205, 10.894, 3.716], [12.926, 5.12, 5.108], [11.594, 7.206, 8.52], [12.74, 1.469, 4.211], [13.27, 12.193, 13.014]], "Si": [[0.365, 2.612, 9.186], [11.684, 3.658, 10.963], [7.129, 7.385, 2.871], [1.587, 10.37, 2.202], [8.309, 13.013, 7.2], [7.814, 2.222, 7.839], [7.102, 3.801, 2.519], [13.241, 8.44, 7.574], [5.803, 10.138, 9.14], [6.5, 0.685, 1.036], [13.998, 0.741, 6.073], [0.1, 11.631, 4.958], [4.305, 10.047, 10.979], [1.761, 10.03, 5.265], [5.476, 6.986, 9.922], [1.075, 11.001, 12.655], [0.747, 4.157, 12.083], [7.193, 13.909, 5.306], [6.369, 4.379, 9.139], [9.345, 3.33, 3.011], [1.098, 3.348, 1.117], [12.4, 10.077, 12.986], [9.654, 9.466, 13.783], [6.667, 12.271, 8.801], [0.122, 1.91, 12.461], [8.34, 11.175, 0.623], [13.629, 3.499, 3.673], [8.484, 13.097, 3.537], [8.714, 0.152, 1.569], [8.364, 6.393, 1.181]]}}, "run_times": ["melt and quench on a learned NEP in LAMMPS, and an anneal on PET-MAD-S 1.6, 6 runs (100 atoms): 1,496 to 1,536 s each on 4 vCPUs (AMD EPYC).", "r²SCAN+rVV10 relaxation in VASP, 6 runs (100 atoms): 563 to 1,975 s each on 16 vCPUs (AMD EPYC).", "r²SCAN response to a field in VASP, 4 runs (100 atoms): 977 to 2,555 s each on 16 vCPUs (AMD EPYC, Intel Xeon).", "r²SCAN+rVV10 force constants in VASP, 4 runs (100 atoms): 397 to 1,059 s each on 16 vCPUs (AMD EPYC).", "r²SCAN+rVV10 elastic constants in VASP, 6 runs (100 atoms): 877 to 1,376 s each on 16 vCPUs (AMD EPYC).", "HSE06 levels in VASP, 4 runs (100 atoms): 88 to 185 s each on 16 vCPUs (AMD EPYC, Intel Xeon).", "r²SCAN optical spectrum in VASP, 4 runs (100 atoms): 424 to 729 s each on 16 vCPUs (AMD EPYC)."]}